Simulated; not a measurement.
{"formula": "C4H12N2O10P2V2", "space_group": "P2_1/c", "property": "surface energy and band edges", "of": {"face": "(0 1 1)", "termination": "O, with H at 0.29 Å beneath it as cut"}, "method": {"name": "r²SCAN+U+rVV10 (U = 1 eV on V) on a slab, with HSE06 for the band edges that are marked so", "program": "dft", "known_error": "Magnets with a gap are untested, and on ten faces of other crystals ionisation energies were on average 0.8 eV too low in r²SCAN and 0.4 eV off in HSE06, and up to 1.7 and 1.1 too low. No slab in those tests had a U."}, "notes": ["The slab was started in the crystal's magnetic order, and no other was tried at the face.", "The band edges are the crystal's own, and leave out the face's states in the gap.", "Layers, chains or molecules can stay where the learned potential left them, with forces under the limit, so the outer atoms' moves are unsure.", "The moments are sizes, for each element's outermost atoms, however deep those lie. Each is within a sphere whose radius is about 0.4 of its atom's shortest bond, so a change in that bond at the face changes the value by that alone.", "The cut breaks 4.0 V–O (1.92 to 2.03 Å) bonds per nm², for the two new faces together.", "In the slab's middle, the orbitals that have a U started from the crystal's own filling. Near its faces they went on from a thinner slab's, which had started from that too. The free atoms were slightly shaken. The outer ions' other fillings weren't searched, and one may lie lower.", "The slab is bare and stoichiometric. A learned potential (PET-OMat) chose its cut and starting positions, from which r²SCAN+U+rVV10 relaxed it, with its middle held. A reconstruction may have been missed.", "The remaining notes are on the crystal's structure and ground state.", "r²SCAN+U+rVV10 can choose the wrong magnetic order, or give one to a crystal that really has none.", "A U can give moments to a compound with one d electron that really has none, as it does the metal SrVO₃, and VO₂, whose ions really pair."], "caution": "Some of these results are doubtful; see the notes after them.", "values": {"surface_energy_J_per_m2": 0.61, "ionisation_energy_eV": 5.77, "electron_affinity_eV": 3.52, "ionisation_energy_hse06_eV": 6.81, "electron_affinity_hse06_eV": 2.87, "gap_at_face_eV": 1.75, "empty_surface_states_below_conduction_bottom_eV": 0.5, "tensile_surface_stress_averaged_over_directions_N_per_m": 0.6, "outer_atoms_move_out_from_slab_middle_A": {"O": 0.09}, "moment_within_spheres_of_topmost_atoms_μB": {"V": 0.69}, "their_moment_within_spheres_in_the_crystal_μB": {"V": 0.71}}, "structure": {"cell": {"a": 8.813, "b": 8.188, "c": 8.449, "beta": 111.23}, "sites": [["N", "4e", 0.1388, 0.0695, 0.4745], ["H", "4e", 0.0329, 0.6662, 0.2495], ["H", "4e", 0.0517, 0.7342, 0.0576], ["H", "4e", 0.129, 0.1101, 0.7144], ["H", "4e", 0.1738, 0.5196, 0.9079], ["H", "4e", 0.2252, 0.162, 0.4928], ["H", "4e", 0.2724, 0.5389, 0.2091], ["V", "4e", 0.3398, 0.0374, 0.1758], ["C", "4e", 0.0289, 0.6288, 0.1248], ["C", "4e", 0.15, 0.0065, 0.6439], ["P", "4e", 0.4424, 0.7334, 0.9795], ["O", "4e", 0.1617, 0.1093, 0.1419], ["O", "4e", 0.3215, 0.6501, 0.821], ["O", "4e", 0.3556, 0.6138, 0.5095], ["O", "4e", 0.3981, 0.2173, 0.0425], ["O", "4e", 0.4833, 0.6151, 0.1306]], "relaxed_in": "r²SCAN+U+rVV10 (U = 1 eV on V)", "starting_structure": "a measured one from the Crystallography Open Database", "slab": {"atoms": 192, "thickness_A": 17.0, "surface_cell": {"a": 8.81, "b": 11.77, "gamma": 74.9}}}, "ground_state": {"method": "r²SCAN+U+rVV10", "program": "dft", "energy_above_hull_meV_per_atom": 95, "magnetic_order": "antiferromagnetic", "kind_of_order_is_decided_in_this_method": false}, "notes_on_the_results": {"notes": ["Relaxing moves O atoms by up to 1.0 Å, so the values are of a face that has rearranged, and may no longer end as it was cut.", "In HSE06 the crystal and the slab may have their open shells in different states, so its band edges are less sure.", "The remaining notes are on the crystal's structure and ground state.", "The magnetic order is undecided, since the lowest states are too close to rank with confidence.", "The gap depends on the order: in r²SCAN+U+rVV10 and on the same k-points, another state, with a net moment of 0.5 μB per formula unit, has a gap that is 0.09 eV narrower."]}, "run_times": {"this_property": ["The learned potential PET-OMat, first guess at the structure, which DFT may not use (64 atoms): 20 s on 4 vCPUs (AMD EPYC).", "The learned potential PET-OMat, screening and relaxations of candidate slabs, 6 runs: from 9 s (at most 96 atoms) to 45 min (at most 200 atoms, 12 faces) on 16 vCPUs, summing to 58 min.", "r²SCAN+U+rVV10 relaxation in a fixed cell, 6 runs (spin-polarised): from 1.8 min (128 atoms, 4 k-points, cell with vacuum, 8 steps) to 8.0 min (192 atoms, 4 k-points, cell with vacuum, 8 steps) on 16 vCPUs, summing to 27 min.", "r²SCAN+U+rVV10 single point, 8 runs (spin-polarised): from 32 s (64 atoms, 36 k-points) to 4.9 min (192 atoms, 6 k-points, cell with vacuum) on 16 vCPUs, summing to 18 min.", "r²SCAN+U+rVV10 single point with band energies, 3 runs (spin-polarised): from 19 s (64 atoms, 20 k-points, bands at 1 k-point) to 13 min (192 atoms, 9 k-points, bands at 20 k-points, cell with vacuum) on 16 vCPUs, summing to 22 min.", "HSE06 single point with band energies (64 atoms, 20 k-points, bands at 2 k-points, spin-polarised): 3.8 min on 32 vCPUs (Intel Xeon).", "HSE06 single point, 2 runs (128 atoms, 4 k-points, spin-polarised, cell with vacuum): 2.1 to 2.3 h each on 32 vCPUs (Intel Xeon).", "r²SCAN+U+rVV10 single point, with its SCF unconverged, 2 runs (192 atoms, 9 k-points, spin-polarised, cell with vacuum): 30 to 59 min each on 32 vCPUs.", "r²SCAN+U+rVV10 single point, out of memory (192 atoms, 9 k-points, spin-polarised, cell with vacuum): 14 s on 32 vCPUs (Intel Xeon).", "Together these used 225 vCPU-hours.", "These runs were for 3 cuts of its faces together."]}}